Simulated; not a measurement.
{"formula": "BaTa6O16", "space_group": "Amm2", "property": "electronic permittivity and Born charges", "method": {"name": "HSE06 perturbation theory, with the ions held, on the structure from r²SCAN", "program": "dft", "known_error": "In our tests of HSE06 on 19 crystals without moments, the electronic permittivity was typically 2% from the measured one, and at worst 35% too low."}, "notes": ["Those differ slightly, which adds to the error of any difference between the runs, and can by itself fail a check.", "The indices and the reflectance, at normal incidence, hold well below the gap and above the vibrations, and the polarisability is by Clausius and Mossotti's relation. A single permittivity is a mean over directions, and the single index and the reflectance follow from the mean electronic permittivity. The principal indices are listed lowest first, and the birefringence is their spread.", "Tensors have x along a and y in the plane of a and b, and a Born tensor is that of the atom at its site's listed position, with a row for each direction of the field. An element's sites are numbered in the structure's order.", "The values leave out spin–orbit coupling.", "The remaining notes are on the crystal's structure and ground state.", "The gap in r²SCAN is typically 20 to 30% too narrow, by our tests."], "caution": "Some of these results are doubtful; see the notes after them.", "values": {"electronic_permittivity": 4.65, "refractive_index": 2.16, "principal_refractive_indices": [2.049, 2.118, 2.295], "birefringence": 0.246, "reflectance_below_the_gap": 0.134, "electronic_polarisability_Å3_per_formula_unit": 39.6, "electronic_permittivity_tensor": [[5.27, 0, 0], [0, 4.2, 0], [0, 0, 4.49]], "born_charges_e": [{"site": "Ba", "mean": 2.87, "tensor": [[2.61, 0, 0], [0, 2.44, 0], [0, 0, 3.56]]}, {"site": "Ta1", "mean": 7.55, "tensor": [[8.86, 0, 0], [0, 6.31, 0], [0, 0, 7.48]]}, {"site": "Ta2", "mean": 6.91, "tensor": [[9.67, 0, 0], [0, 5.34, 0], [0, 0, 5.71]]}, {"site": "Ta3", "mean": 8.02, "tensor": [[9.3, 0, 0], [0, 6.87, 1.17], [0, 0.92, 7.88]]}, {"site": "Ta4", "mean": 7.5, "tensor": [[8.44, 0, 0], [0, 7.29, -0.33], [0, 0.64, 6.75]]}, {"site": "O1", "mean": -3.17, "tensor": [[-6.73, 0, 0], [0, -1.21, 0], [0, 0, -1.56]]}, {"site": "O2", "mean": -3.33, "tensor": [[-7.67, 0, 0], [0, -1.13, 0], [0, 0, -1.21]]}, {"site": "O3", "mean": -3.05, "tensor": [[-1.37, 0, 0], [0, -4.52, 0], [0, 0, -3.28]]}, {"site": "O4", "mean": -3.04, "tensor": [[-1.97, 0, 0], [0, -5.17, 0], [0, 0, -1.96]]}, {"site": "O5", "mean": -3.13, "tensor": [[-6.51, 0, 0], [0, -1.53, 0.23], [0, 0.07, -1.35]]}, {"site": "O6", "mean": -3.29, "tensor": [[-7.13, 0, 0], [0, -1.34, -0.14], [0, -0.1, -1.4]]}, {"site": "O7", "mean": -2.78, "tensor": [[-1.3, 0, 0], [0, -3.74, -0.89], [0, -0.52, -3.3]]}, {"site": "O8", "mean": -2.96, "tensor": [[-1.85, 0, 0], [0, -4.48, 1.2], [0, 1.11, -2.55]]}, {"site": "O9", "mean": -2.78, "tensor": [[-1.16, 0, 0], [0, -1.12, -0.15], [0, 0.07, -6.07]]}, {"site": "O10", "mean": -2.94, "tensor": [[-1.49, 0, 0], [0, -2.99, 0.1], [0, 0.58, -4.33]]}]}, "structure": {"cell": {"a": 3.882, "b": 10.283, "c": 15.124}, "sites": [["Ba", "2a", 0, 0, -0.0001], ["Ta", "2b", 0.5, 0, 0.1943], ["Ta", "2b", 0.5, 0, 0.4074], ["Ta", "4e", 0.5, 0.1852, 0.5848], ["Ta", "4e", 0.5, 0.1858, 0.8334], ["O", "2a", 0, 0, 0.1856], ["O", "2a", 0, 0, 0.4032], ["O", "2b", 0.5, 0, 0.5427], ["O", "2b", 0.5, 0, 0.8777], ["O", "4d", 0, 0.1763, 0.8515], ["O", "4d", 0, 0.1908, 0.5812], ["O", "4e", 0.5, 0.1225, 0.2944], ["O", "4e", 0.5, 0.1269, 0.0951], ["O", "4e", 0.5, 0.1504, 0.7112], ["O", "4e", 0.5, 0.1983, 0.4473]], "relaxed_in": "r²SCAN", "starting_structure": "a calculated one from the Materials Project"}, "ground_state": {"method": "r²SCAN", "program": "dft", "energy_above_hull_meV_per_atom": 7, "magnetic_order": "none"}, "notes_on_the_results": {"notes": ["The field's k-mesh was a little too coarse. So HSE06's response is corrected by two thirds of the change that r²SCAN shows from that mesh to a converged one, since HSE06's electronic permittivity changed by about that share in our tests. Uncorrected, the mean electronic permittivity is 4.59.", "The structure's stability wasn't tested in HSE06. In r²SCAN a vibration at Γ is imaginary, at 55i cm⁻¹."]}, "run_times": {"this_property": ["HSE06 single point (23 atoms, 12 k-points): 21 s on 16 vCPUs (AMD EPYC).", "HSE06 DFPT permittivity and Born charges with their ground state (23 atoms, 12 k-points): 9.5 min on 16 vCPUs (AMD EPYC).", "r²SCAN DFPT permittivity and Born charges with their ground state (23 atoms, 12 k-points): 51 s on 16 vCPUs (AMD EPYC).", "r²SCAN DFPT permittivity and Born charges with their ground state (23 atoms, 40 k-points, further k-points of its own for the field's response): 34 s on 16 vCPUs (AMD EPYC).", "Together these used 3.0 vCPU-hours."]}}